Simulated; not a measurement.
{"formula": "Li2ZnSnSe4", "space_group": "Pc", "property": "relaxed structure and ground state", "method": {"name": "r²SCAN", "program": "VASP 6.6.1", "in_general": "The crystal is relaxed with density functional theory in VASP, a plane-wave PAW code, using r²SCAN, a meta-GGA functional, with spin. DFT starts from a learned potential's guess (PET-MAD or PET-OMat) where that lies near the starting structure, and from the starting structure too where the guess goes far. A few collinear magnetic orders are tried wherever a moment survives, and the relaxation keeps the starting symmetry unless such an order lowers it. All this is at 0 K, for perfectly ordered crystals, without zero-point energy, spin–orbit coupling, a Hubbard U or long-range dispersion forces. VASP gives the energies, forces and stresses, and our own optimiser moves the atoms and the cell, with the stress corrected for the finite cutoff."}, "structure": {"cell": {"a": 6.737, "b": 7.069, "c": 10.737, "beta": 128.81}, "sites": [["Li", "2a", 0, 0.1597, 0], ["Li", "2a", 0.2534, 0.3352, 0.7549], ["Zn", "2a", 0.7473, 0.3251, 0.2505], ["Sn", "2a", 0.4991, 0.1728, 0.5025], ["Se", "2a", 0.1165, 0.1822, 0.4981], ["Se", "2a", 0.3819, 0.3279, 0.2511], ["Se", "2a", 0.6272, 0.1673, 0.008], ["Se", "2a", 0.869, 0.3452, 0.7506]], "relaxed_in": "r²SCAN", "starting_structure": "a measured one from the Crystallography Open Database", "before_relaxation": {"space_group": "Pc", "cell": {"a": 6.685, "b": 7.03, "c": 10.671, "beta": 128.74}, "sites": [["Li", "2a", 0, 0.159, 0], ["Li", "2a", 0.262, 0.3307, 0.766], ["Zn", "2a", 0.7396, 0.3249, 0.248], ["Sn", "2a", 0.4905, 0.1733, 0.4991], ["Se", "2a", 0.1115, 0.1819, 0.4969], ["Se", "2a", 0.3713, 0.329, 0.2493], ["Se", "2a", 0.6181, 0.165, 0.0036], ["Se", "2a", 0.8616, 0.343, 0.7473]]}}, "values": {"volume_Å3_per_atom": 24.9, "density_g_per_cm3": 4.28, "formation_energy_eV_per_atom": -0.95, "cohesive_energy_eV_per_atom": 3.2, "band_gap_eV": 2.05, "least_direct_gap_eV": 2.05, "magnetic_order": "none"}, "measured": ["Measured at an unlisted temperature: a = 6.685 Å, b = 7.030 Å, c = 10.671 Å and β = 128.74° (Zhang et al., Dalton Transactions, 2015; COD 7035178). The relaxed volume is 1.9% larger. In the measured cell, the relaxed fractional coordinates put every atom within 0.11 Å of its measured place."], "notes_on_the_results": {"notes": ["Relaxed Li₂ZnSnSe₄: space group Pc, 16 atoms in the primitive cell, 24.90 Å³ per atom, 4.28 g/cm³", "Neighbours: Li1 and Li2 have 4 Se at 2.54 to 2.59 Å [LiSe₄ tetrahedron, angles 106 to 114°]. Zn has 4 Se (1 at 2.45, 1 at 2.46 and 2 at 2.47 Å) [ZnSe₄ tetrahedron, angles 106 to 114°]. Sn has 4 Se (3 at 2.54 and 1 at 2.55 Å) [SnSe₄ tetrahedron]. Se1, Se2, Se3 and Se4 have 1 Zn at 2.45 to 2.47 Å, 2 Li at 2.54 to 2.59 Å and 1 Sn at 2.54 to 2.55 Å.", "Formation energy: −0.950 eV per atom, from bcc Li (space group Im-3m), hcp Zn (space group P6_3/mmc), grey Sn (space group Fd-3m) and trigonal Se (space group P3_121).", "Magnetism: no moments survive from a start with parallel spins.", "Band gap (r²SCAN): 2.05 eV, direct, at Γ."]}, "run_times": {"this_calculation": ["VASP, r²SCAN single point (16 atoms, 12 k-points, spin-polarised, light settings): 4.6 min on 4 vCPUs (AMD EPYC).", "VASP, r²SCAN single point (16 atoms, 54 k-points): 2.5 min on 16 vCPUs (Intel Xeon).", "The learned potential PET-OMat, finite-difference Hessian to precondition DFT's relaxation (16 atoms): 11 s on 4 vCPUs (Intel Xeon).", "VASP, r²SCAN relaxation (16 atoms, 12 k-points, 3 steps): 5.5 min on 16 vCPUs (AMD EPYC).", "VASP, r²SCAN single point with band energies (16 atoms, 36 k-points, bands at 96 k-points): 8.2 min on 16 vCPUs (Intel Xeon).", "Together these used 4.6 vCPU-hours."]}}